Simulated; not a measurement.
{"material": "amorphous Si₅₀N₃₅H₁₅ at 2.273 g/cm³", "nominal_atomic_percent": {"H": 15.0, "N": 35.0, "Si": 50.0}, "how_its_cells_were_made": "Learned potentials (NEPs) cooled 6 melts of about 112 atoms (starting temperature 3500 to 3900 K) at 7.7 to 120 K/ps, at the stated density. Of several coolings of each, the amorphous one of lowest energy was annealed by the learned potential PET-MAD. The amorphous ones were 6 from NEP89. VASP, in r²SCAN+rVV10 without spin, then relaxed each glass's atoms at 0 K. Springs hindered gas molecules from forming while it was hot. The density is an input. So fast a quench leaves far more dangling bonds than a real film has, and the composition may really crystallise or unmix.", "cell": "Number 5 of 6. One cell's values scatter about the glass's.", "atoms_in_the_cell": {"H": 17, "N": 39, "Si": 56}, "structure": {"method": "A learned potential's quench, last relaxed in r²SCAN+rVV10 by our DFT code.", "cubic_cell_side_angstrom": 11.599, "positions_angstrom": {"H": [[7.66, 8.31, 9.0], [2.44, 2.94, 5.28], [11.27, 4.88, 0.81], [1.43, 3.32, 3.15], [3.91, 4.11, 7.33], [2.18, 11.45, 8.9], [8.47, 3.83, 8.15], [3.48, 6.09, 10.87], [7.45, 10.62, 8.53], [3.21, 3.78, 9.58], [4.33, 5.91, 7.66], [3.24, 1.44, 7.08], [1.22, 6.2, 3.22], [1.5, 8.53, 3.46], [8.84, 1.87, 9.69], [11.46, 11.33, 7.51], [2.74, 0.49, 4.76]], "N": [[9.75, 10.41, 9.47], [0.44, 6.12, 7.52], [11.38, 7.88, 1.9], [10.55, 4.75, 9.9], [6.03, 2.91, 11.34], [5.5, 6.89, 5.46], [7.35, 10.49, 11.14], [5.2, 5.28, 3.01], [8.5, 8.05, 8.5], [9.86, 11.19, 0.45], [0.87, 6.42, 10.77], [1.17, 3.35, 11.15], [4.06, 1.6, 7.65], [9.8, 6.97, 11.34], [2.54, 8.14, 0.65], [0.09, 9.22, 11.24], [3.92, 10.33, 8.37], [2.72, 7.33, 5.0], [7.45, 6.78, 3.32], [5.23, 8.26, 7.95], [8.6, 9.14, 4.46], [2.56, 7.92, 9.26], [1.06, 10.13, 5.53], [5.77, 11.18, 6.9], [3.81, 9.32, 5.77], [10.15, 9.22, 6.71], [6.9, 5.85, 7.82], [4.73, 9.21, 10.85], [0.29, 0.56, 10.52], [11.27, 8.14, 8.92], [8.8, 6.69, 6.01], [11.07, 7.31, 4.85], [6.08, 3.13, 8.65], [8.56, 8.8, 1.64], [5.48, 0.47, 9.82], [7.13, 4.54, 4.98], [10.11, 11.54, 5.26], [7.66, 4.92, 10.34], [8.02, 1.28, 9.78]], "Si": [[4.94, 3.05, 7.32], [2.48, 0.38, 0.85], [9.3, 2.06, 2.79], [5.62, 10.77, 11.1], [4.33, 8.28, 0.8], [6.28, 5.89, 4.22], [4.58, 2.7, 0.72], [10.45, 3.81, 6.17], [5.33, 9.13, 2.88], [2.41, 7.11, 10.81], [8.51, 6.54, 7.7], [1.17, 7.68, 8.09], [10.9, 10.73, 10.75], [8.38, 10.42, 0.94], [5.55, 11.44, 3.4], [10.85, 1.47, 4.73], [2.78, 2.8, 10.63], [7.23, 4.43, 8.73], [0.59, 1.8, 0.2], [9.6, 8.11, 5.47], [4.71, 0.46, 1.33], [8.57, 10.91, 4.66], [9.25, 5.28, 10.99], [9.89, 9.03, 8.41], [8.16, 11.14, 9.71], [0.27, 4.81, 11.05], [1.39, 11.53, 4.48], [7.62, 8.48, 3.1], [7.78, 0.24, 2.68], [6.76, 4.42, 0.18], [4.8, 0.19, 8.26], [0.98, 10.96, 2.26], [6.42, 1.96, 9.94], [6.53, 0.36, 5.52], [4.8, 3.55, 3.09], [2.64, 3.65, 3.97], [0.99, 8.95, 1.1], [4.08, 8.85, 9.23], [4.96, 5.72, 1.25], [10.68, 0.66, 1.57], [0.38, 7.58, 3.43], [11.22, 7.66, 10.57], [0.1, 5.84, 5.82], [8.89, 5.84, 2.87], [9.73, 7.52, 1.41], [4.33, 7.99, 4.76], [6.14, 3.03, 5.17], [10.54, 5.23, 8.2], [2.04, 5.82, 4.63], [2.02, 0.54, 10.19], [8.69, 4.05, 1.44], [2.13, 8.78, 6.02], [4.84, 9.71, 7.04], [5.5, 6.7, 7.24], [11.13, 10.56, 6.29], [8.82, 5.1, 5.13]]}}, "density": {"method": "It's an input.", "g_per_cm3": 2.27}, "pressure": {"method": "The static pressure at that density, in r²SCAN+rVV10 by our DFT code.", "known_error": "It was within 1.5 GPa of VASP's in 19 films. It depends on the quench, and isn't a prediction of a deposited film's stress.", "gpa": -3.1}, "thermal_conductivity": {"method": "Calculated by the harmonic theory of Allen and Feldman, in r²SCAN+rVV10 without spin, by our plane-wave PAW DFT code. That relaxed the cell's atoms again at its volume, to 0.003 eV/Å, and found its force constants by perturbation theory, at 500 eV and the k-point (¼, ¼, ¼). They were interpolated to 4×4×4 wavevectors. The long-ranged forces of the Born charges are left out in this cell, where the filled and empty levels at that k-point, which may be a defect's, lie within 0.5 eV, and the levels there are smeared by 0.05 eV. A mode's diffusivity sums its couplings to the others by the heat flux, and we gave that sum's delta function a Gaussian's standard deviation of 1.4 meV, which is four spacings of the lower half of the modes. The modes have Bose–Einstein statistics, and the structure is frozen at every temperature. Anharmonicity, the long free paths of sound waves, any electrons' heat and a film's interfaces are left out.", "known_error": "It failed its check, and can read far too low. For 17 films of silicon nitride, silicon and carbon at room temperature, it gave a median 0.7 of the measured value, and 0.4 to 1.0 for eight in ten. It told them apart no better than one constant does. Hydrogenated silicon came out at a third of the measured value, and a bulk diamond-like carbon at under a tenth. Three carbon films read 0.8 to 1.5 at room temperature, and 0.4 to 0.9 at 100 K.", "cautions": ["Some of these results are doubtful; see the notes after them."], "at_300_k_w_per_m_k": 0.74, "along_x_y_and_z_at_300_k_w_per_m_k": [0.762, 0.693, 0.766], "by_temperature_w_per_m_k": {"100 K": 0.362, "150 K": 0.519, "200 K": 0.622, "250 K": 0.692, "300 K": 0.74, "400 K": 0.8, "500 K": 0.834, "600 K": 0.854}, "notes_on_the_results": {"cautions": ["In this cell, halving or doubling the Gaussian changes the value at 100 K by 12%."]}}, "run_times": ["r²SCAN+rVV10 relaxation, perturbation theory and Allen–Feldman sums in our DFT code (112 atoms): 775 s on 16 vCPUs (AMD EPYC)."]}